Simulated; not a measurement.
{"formula": "BaSrZn2", "space_group": "P4/mmm", "property": "orbital make-up of the electronic states", "method": {"name": "r²SCAN, with Löwdin's projections of the states", "program": "our DFT code", "known_error": "In our tests on 61 crystals, our DFT code and VASP agreed within 0.05 eV on a centre and 1 point on a share nine times in ten, but another choice of orbitals often changes a share by 10 to 60% of itself, and typically moves a centre by 0.1 eV, or by 0.3 for an early metal's d and 0.7 for a metal's p."}, "notes": ["Our DFT code projects the states on free atoms' orbitals, made orthogonal by Löwdin's method, and our own script averages over energy, so counts and shares are approximate.", "A shell's centre is the mean energy of the middle 80% of its filled states, over all its element's atoms, and its marks are the means around their 10% and 90% points. Its count includes its share of the bonds, so a formally empty shell has one too.", "In our tests against measurement (in arXiv:1505.05245 and arXiv:2007.11150), r²SCAN put the d states of Zn and Cd 1.6 to 3.2 eV too high.", "Energies are from the Fermi level, and states are counted down to −17 eV. A shell may have gaps between its marks, so its centre is a mean and needn't be a level. Weight in a distant band can pull a mark far out, and the centre too.", "Densities of states are of both spins, and are converged to about 5%, except beside narrow peaks and in dips. Those at the Fermi level are averaged over about 0.1 eV, so beside a steep edge they take in its tail.", "The rest of the states lies in shells that aren't named, such as most elements' outer s, or in no orbital, as between the atoms. Most metals' empty p shells aren't projected on, so their neighbours' counts and shares take in part of that weight.", "The empty d shells of Ba and Sr are projected on for the shares, and not for the counts.", "The d shells of Ba and Sr are wide enough to take in part of the neighbours' states, so their weight at the Fermi level can be too high.", "These states are calculated without spin–orbit coupling, which would split Ba 5p."], "structure": {"cell": {"a": 3.983, "c": 7.948}, "sites": [["Ba", "1a", 0, 0, 0], ["Sr", "1b", 0, 0, 0.5], ["Zn", "2h", 0.5, 0.5, 0.2691]], "relaxed_in": "r²SCAN", "starting_structure": "a calculated one from the Alexandria database"}, "values": {"filled_shells": {"Ba 5p": {"electrons_per_atom": 6.0, "centre_eV": -14.04, "lower_mark_eV": -14.4, "upper_mark_eV": -13.8}, "Zn 3d": {"electrons_per_atom": 10.0, "centre_eV": -7.2, "lower_mark_eV": -7.2, "upper_mark_eV": -7.1}}, "states_at_the_fermi_level_per_eV_per_atom": 0.66, "mean_states_per_eV_per_atom_in_ranges_from_the_fermi_level": {"−1.5 to 0 eV": 0.63, "−0.3 to 0 eV": 0.8, "0 to 0.3 eV": 0.62, "0 to 1.5 eV": 0.68}, "shares_at_the_fermi_level_percent": {"Sr 4d": 32, "Ba 5d": 31, "the rest": 37}, "states_at_the_fermi_level_per_eV_per_atom_of_its_element": {"Ba 5d": 0.81, "Sr 4d": 0.83, "Zn 3d": 0.005}}, "ground_state": {"method": "r²SCAN", "program": "our DFT code", "energy_above_hull_meV_per_atom": 50, "magnetic_order": "none"}, "notes_on_the_results": {"notes": ["Within 1.5 eV of the Fermi level the density of states, per eV and atom and averaged over about 0.1 eV, is highest (1.16) at −0.35 eV. It stays above half of that from −0.93 to +1.23 eV. Within 1.5 eV of the Fermi level it is lowest (0.17) at the lower end of that range.", "The remaining notes are on the crystal's structure and ground state.", "The crystal lies 50 meV per atom above another structure of this formula, one from Alexandria in space group R3m."]}, "run_times": {"this_property": ["Our DFT code, r²SCAN single point with density of states, 2 runs (4 atoms, 405 k-points, 2,601-point k-mesh for the density of states): 30 to 34 s each on 4 vCPUs (Intel Xeon).", "Of these, the runs added for the analysis of the shells (methods run: r²SCAN) used 2.0 vCPU-minutes.", "Of these, the runs added for the analysis of the Fermi level (methods run: r²SCAN) used 2.3 vCPU-minutes.", "A calculation may also rest on runs that weren't added for it."]}}